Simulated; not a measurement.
{"formula": "Rb2Mn(SO4)2·6H2O", "space_group": "P2_1/c", "property": "refractive index and optical absorption", "method": {"name": "r²SCAN+U by independent particles, moved to HSE06's gap, without excitons, local fields, phonons or spin–orbit coupling", "program": "dft", "known_error": "We have no test on magnets, and in our tests on 54 other crystals with direct gaps over 1.2 eV, it missed the refractive index measured below the gap by 3% on average."}, "notes": ["In a magnet one shift for all transitions is crude, and those within an ion's own shell, which colour many such crystals, are missing.", "The onsets share the error of HSE06's gap. We have no test on such salts of divalent manganese, and in our tests on ten ionic halides without moments, to which it gave 4 to 6 eV, HSE06 was 1.1 to 2.6 eV narrower than the measured band gap.", "The remaining notes are on the crystal's structure and ground state.", "In our tests on oxides of divalent Mn or Ni, the gap in r²SCAN with a U was mostly too narrow, by up to 1.8 eV.", "r²SCAN+U can choose the wrong magnetic order, or give one to a crystal that really has none."], "caution": "The crystal's structure or ground state is in some doubt; see the notes after the results.", "structure": {"cell": {"a": 6.265, "b": 12.537, "c": 9.226, "beta": 105.67}, "sites": [["Rb", "4e", 0.3472, 0.1507, 0.6337], ["Mn", "2a", 0, 0, 0], ["H", "4e", 0.0168, 0.6913, 0.6542], ["H", "4e", 0.0781, 0.6024, 0.7788], ["H", "4e", 0.0921, 0.1285, 0.2515], ["H", "4e", 0.3227, 0.0961, 0.2233], ["H", "4e", 0.3316, 0.6478, 0.5242], ["H", "4e", 0.349, 0.5649, 0.4015], ["S", "4e", 0.272, 0.6363, 0.0948], ["O", "4e", 0.0172, 0.1177, 0.823], ["O", "4e", 0.0594, 0.6745, 0.1192], ["O", "4e", 0.1683, 0.1157, 0.1735], ["O", "4e", 0.2298, 0.572, 0.9559], ["O", "4e", 0.3086, 0.572, 0.4966], ["O", "4e", 0.3918, 0.5689, 0.224], ["O", "4e", 0.4148, 0.7291, 0.0852]], "relaxed_in": "r²SCAN+U (U = 1.7 eV on Mn)", "starting_structure": "a measured one from the Crystallography Open Database"}, "values": {"refractive_index_at_long_wavelengths": 1.5, "electronic_permittivity": 2.25, "refractive_index_at_589_nm": 1.51, "refractive_index_at_589_nm_by_polarisation": {"nearly perpendicular to the bc plane": 1.5, "along b": 1.51, "at 5° from c": 1.52}, "birefringence_at_long_wavelengths": 0.011, "birefringence_at_589_nm": 0.011, "abbe_number": 81, "onset_of_direct_absorption_at_1_per_μm_eV": 7.35, "onset_above_band_gap_eV": 2.05, "onset_of_direct_absorption_at_10_per_μm_eV": 8.84, "direct_absorption_at_589_nm_per_μm": 0, "efficiency_of_an_ideal_solar_cell_0.5_μm_thick_by_direct_absorption_percent": 0.0}, "measured": ["Measured: refractive index 1.4907 (single crystal, at 589.3 nm, greatest principal value, 298 K, prism method).", "Measured: refractive index 1.4767 (single crystal, at 589.3 nm, least principal value, 298 K, prism method).", "Measured: refractive index 1.4741 (single crystal, at 670.8 nm, least principal value, 298 K, prism method).", "Measured: refractive index 1.4807 (single crystal, at 589.3 nm, middle principal value, 298 K, prism method).", "Measured: refractive index 1.4767 (Tutton's salt, at 589 nm, least principal value).", "Measured: refractive index 1.4864 (single crystal, at 434 nm, least principal value, 298 K, prism method).", "Measured: size of the birefringence 0.014 (monoclinic Tutton's salt, single crystal, at 589 nm)."], "ground_state": {"method": "r²SCAN+U", "program": "dft", "energy_above_hull_meV_per_atom": 0, "magnetic_order": "ferromagnetic", "kind_of_order_is_decided_in_this_method": false}, "notes_on_the_results": {"notes": ["Every transition is moved up by 1.12 eV, which makes the least direct gap 5.33 eV, as in HSE06. The band gap in HSE06 is 5.30 eV, and without phonons nothing is absorbed between the two.", "The transition across r²SCAN+U's least direct gap, at Γ, is forbidden or nearly so: its Kane energy 2|p|²/m is under 0.01 eV. The first transition at that point whose mean Kane energy is 1 eV or more lies 2.97 eV higher.", "Direct absorption that is under 1 per μm, but can still matter in a thick piece, begins at the least direct gap of 5.33 eV.", "Some polarisation reaches 1 per μm at 7.30 eV, and at 7.55 eV all of them do, a spread of 0.25 eV. The first polarisation lies at 35° from c and the last at 32° from a, 77° apart.", "The remaining notes are on the crystal's structure and ground state.", "The magnetic order is undecided, since the lowest states are too close to rank with confidence.", "The gap depends on the order: in r²SCAN+U and on the same k-points, another state, with opposed spins and no net moment, has a gap that is 0.07 eV wider."]}, "run_times": {"this_property": ["HSE06 single point with band energies (62 atoms, 12 k-points, bands at 6 k-points, spin-polarised): 63 s on 32 vCPUs (AMD EPYC).", "r²SCAN+U single point with independent-particle optics (62 atoms, 63 k-points, 317 bands, k·p interpolation between the k-points, spin-polarised): 3.0 min on 16 vCPUs (AMD EPYC).", "r²SCAN+U single point with independent-particle optics (62 atoms, 63 k-points, 1 k-point for the optics, 108 empty bands, spin-polarised): 2.1 min on 16 vCPUs (AMD EPYC).", "Together these used 1.9 vCPU-hours."]}}